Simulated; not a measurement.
{"formula": "Sr3In2As4", "space_group": "Pnnm", "property": "refractive index and optical absorption", "method": {"name": "r²SCAN+rVV10 by independent particles, moved to HSE06's gap, without excitons, local fields, phonons or spin–orbit coupling", "program": "dft", "known_error": "In our tests on 54 crystals with direct gaps over 1.2 eV, it missed the refractive index measured below the gap by 3% on average, while Abbe numbers were about a quarter too high, and absorption near the edge was often only half the measured."}, "caution": "Some of these results are doubtful; see the notes after them.", "values": {"refractive_index_at_long_wavelengths": 3.14, "electronic_permittivity": 9.83, "refractive_index_at_589_nm": 3.58, "refractive_index_at_589_nm_by_polarisation": {"along a": 3.32, "along b": 3.62, "along c": 3.79}, "birefringence_at_long_wavelengths": 0.123, "birefringence_at_589_nm": 0.474, "abbe_number": null, "onset_of_direct_absorption_at_1_per_μm_eV": 0.9, "onset_above_band_gap_eV": 0.1, "onset_of_direct_absorption_at_10_per_μm_eV": 2.22, "direct_absorption_at_589_nm_per_μm": 7.3, "efficiency_of_an_ideal_solar_cell_0.5_μm_thick_by_direct_absorption_percent": 23.8}, "structure": {"cell": {"a": 6.951, "b": 16.661, "c": 4.433}, "sites": [["Sr", "2a", 0, 0, 0], ["Sr", "4g", 0.2914, 0.1982, 0], ["In", "4g", 0.1363, 0.4144, 0], ["As", "4g", 0.2384, 0.8327, 0], ["As", "4g", 0.2431, 0.569, 0]], "relaxed_in": "r²SCAN+rVV10", "starting_structure": "a calculated one from the Alexandria database"}, "ground_state": {"method": "r²SCAN+rVV10", "program": "dft", "energy_above_hull_meV_per_atom": 0, "magnetic_order": "none"}, "notes_on_the_results": {"notes": ["Every transition is moved up by 0.25 eV, which makes the least direct gap 0.80 eV, as in HSE06. That is also its band gap.", "The transition across r²SCAN+rVV10's least direct gap, at Γ, is allowed: its Kane energy 2|p|²/m is 3.95 eV, as a mean over polarisations (6.7 along a, 0.00 along b and 5.1 along c). That is summed over the 2 transitions within about 0.03 eV of the lowest.", "Some polarisation reaches 1 per μm at 0.86 eV, and at 1.01 eV all of them do, a spread of 0.15 eV. By axis, it is first reached at 0.86 eV along a, 1.01 eV along b and 0.86 eV along c.", "Up to 8 eV, the mean ε₂, smoothed, has a peak of 15 at 3.4 eV.", "Light of 589 nm lies above the direct gap, so the index there is the real part of a complex one, which we haven't tested and which can change fast with the wavelength. The mean index rises by 0.3668 from 656 to 486 nm, for an Abbe number of 7.0, which doesn't count, since the crystal absorbs at or near those wavelengths.", "Sunlight (AM1.5G) offers 54.7 mA/cm² above the band gap of 0.80 eV, of which a film 500 nm thick on a mirror, with no reflection at its front, absorbs 50.5. With only the radiative loss of a perfect absorber with that gap, a film's efficiency would be 23.8%.", "Spin–orbit coupling, which is left out, narrows the band gap by 0.08 eV, and may move the onsets by as much.", "The onsets share the error of HSE06's gap. In our tests on 27 semiconductors to which it gave under 1 eV, HSE06 missed the measured gap by 0.2 eV on average.", "The remaining notes are on the crystal's structure and ground state.", "Learned potentials relaxed some other structures of this formula and put them higher, and DFT didn't calculate them, so one may still be lower.", "At its size, the gap in r²SCAN+rVV10 is typically 20 to 40% too narrow, by our tests, and can be under half the real one."]}, "run_times": {"this_property": ["HSE06 single point with band energies (18 atoms, 30 k-points, bands at 5 k-points): 40 s on 32 vCPUs (AMD EPYC).", "r²SCAN+rVV10 single point with independent-particle optics, 2 runs (18 atoms, 80 k-points): 35 s (1 k-point for the optics, 59 empty bands) and 7.8 min (121 empty bands) on 16 vCPUs (AMD EPYC).", "Together these used 2.6 vCPU-hours."]}}